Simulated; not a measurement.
{"formula": "C8H4O4Zn", "space_group": "P2_1/c", "property": "spin–orbit splittings at the band edges", "method": {"name": "r²SCAN with spin–orbit coupling", "program": "dft", "known_error": "In our tests on 11 semiconductors with no atom heavier than tellurium, r²SCAN's split-off energies were typically 5% under the measured ones (in Carrier and Wei, arXiv:cond-mat/0403409), while its gaps are usually too narrow, and its spin splittings have had only one test against measurement (Sakano et al., arXiv:1205.3005)."}, "notes": ["The bands, and so the gap, were made self-consistent with spin–orbit coupling, with no atom moved.", "The crystal has an inversion, which with time reversal keeps every level twofold, so no band's spins are split.", "Coordinates of k are in the reciprocal axes of the conventional cell.", "The remaining notes are on the crystal's structure and ground state.", "The gap in r²SCAN+rVV10 is typically 20 to 30% too narrow, by our tests."], "values": {"r²SCAN_gap_without_the_coupling_eV": 3.85, "r²SCAN_gap_with_the_coupling_eV": 3.85, "valence_top_at": "near k = (0.42, 0, −0.46)", "conduction_bottom_at": "zone-boundary point k = (0.5, 0, 0)", "valence_spin_splitting_meV": 0, "valence_spin_splitting_coefficient_α_eV_Å": 0, "conduction_spin_splitting_meV": 0, "conduction_spin_splitting_coefficient_α_eV_Å": 0}, "structure": {"cell": {"a": 10.424, "b": 5.226, "c": 13.72, "beta": 109.76}, "sites": [["Zn", "4e", 0.0561, 0.0395, 0.3767], ["H", "4e", 0.307, 0.5536, 0.4637], ["H", "4e", 0.3636, -0.0206, 0.7622], ["H", "4e", 0.4868, 0.217, 0.508], ["H", "4e", 0.5151, 0.5667, 0.1585], ["C", "4e", 0.1346, 0.6684, 0.5605], ["C", "4e", 0.1694, 0.1781, 0.2425], ["C", "4e", 0.2375, 0.0408, 0.0887], ["C", "4e", 0.2527, 0.203, 0.1732], ["C", "4e", 0.3218, 0.0728, 0.0293], ["C", "4e", 0.3522, 0.1065, 0.6972], ["C", "4e", 0.4213, 0.2393, 0.5541], ["C", "4e", 0.4367, 0.0793, 0.6383], ["O", "4e", 0.045, 0.6661, 0.6041], ["O", "4e", 0.066, 0.1821, 0.7291], ["O", "4e", 0.1456, 0.6659, 0.9978], ["O", "4e", 0.2098, 0.4695, 0.8196]], "relaxed_in": "r²SCAN+rVV10", "starting_structure": "a measured one from the Crystallography Open Database"}, "ground_state": {"method": "r²SCAN+rVV10", "program": "dft", "energy_above_hull_meV_per_atom": 192, "magnetic_order": "none"}, "notes_on_the_results": {"notes": ["Without the coupling, neither edge is a threefold level that lies clear of the other bands, so no split-off energy is given."]}, "run_times": {"this_property": ["r²SCAN single point, 2 runs (68 atoms): 10 s (18 k-points) and 20 s (60 k-points) on 16 vCPUs (AMD EPYC).", "r²SCAN single point with band energies, 3 runs (68 atoms, 18 k-points): from 11 s (bands at 10 k-points) to 31 s (bands at 63 k-points) on 16 vCPUs (AMD EPYC), summing to 59 s.", "r²SCAN+SOC single point with band energies (68 atoms, 18 k-points, with a search for the band edges over many further k-points): 51 s on 16 vCPUs (AMD EPYC).", "Together these used 37 vCPU-minutes."]}}